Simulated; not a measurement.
{"formula": "PbSc2S4", "space_group": "Pnma", "property": "relaxed structure and formation energy", "method": {"name": "r²SCAN", "program": "dft", "known_error": "On compounds other than oxides and halides in our tests, it missed measured formation enthalpies by 0.06 eV per atom and volumes by 1.6% on average. Its competing phases and elements may have used one too. Put on one zero, their energies agreed within 0.13 meV per atom in nine of ten, but about one magnetic run in fifty ended in another state."}, "notes": ["A learned potential took the relaxation's first steps, and DFT finished it. No distortion of lower symmetry was looked for, except any that an order of spins or orbitals brings, so the crystal may be unstable against one.", "The values with spin–orbit coupling rest on a further run, with no atom moved. All the others leave it out. In our tests on four compounds of Pb, formation energies lay 0.12 eV per atom below measured enthalpies on average without the coupling, and 0.03 below with it.", "The hull is built from a list of measured and predicted phases of these elements, in the same method. Most of those were relaxed by a learned potential and then loosely by DFT, which in a few left the potential's cell as it was.", "In our tests the cohesive energies of 22 transition metals missed by 0.4 eV per atom on average, and a compound carries its elements' errors in proportion.", "Without spin–orbit coupling, which lowers free atoms of Tl, Pb, Bi and Po, the cohesive energy is too high.", "A label such as Sc1 counts that element's sites, in the structure's order.", "The formation energy is relative to fcc Pb, hcp Sc (ferromagnetic in r²SCAN, unlike the real metal; the moments lower that metal by about 40 meV per Sc atom) and orthorhombic S₈.", "Our list of phases has no other structure of this formula, so none was compared.", "Without spin–orbit coupling, the gap in r²SCAN of a compound of Pb, Bi or Po can be far wider than the real one, as it is in PbTe and Bi₂Te₃.", "With spin–orbit coupling a gap in r²SCAN is usually too narrow, so it needn't be nearer the real one than the gap without."], "structure": {"cell": {"a": 11.753, "b": 3.768, "c": 13.714}, "sites": [["Pb", "4c", 0.2431, 0.25, 0.1705], ["Sc", "4c", 0.0572, 0.25, 0.3885], ["Sc", "4c", 0.083, 0.25, 0.9038], ["S", "4c", 0.0874, 0.25, 0.5725], ["S", "4c", 0.2975, 0.25, 0.8422], ["S", "4c", 0.3789, 0.25, 0.5294], ["S", "4c", 0.4664, 0.25, 0.2841]], "relaxed_in": "r²SCAN", "before_relaxation": {"source": "a measured one from the Crystallography Open Database", "space_group": "Pnma", "cell": {"a": 11.659, "b": 3.753, "c": 13.693}, "sites": [["Pb", "4c", 0.2395, 0.25, 0.1696], ["Sc", "4c", 0.0588, 0.25, 0.3897], ["Sc", "4c", 0.0822, 0.25, 0.9027], ["S", "4c", 0.0903, 0.25, 0.5732], ["S", "4c", 0.2971, 0.25, 0.8428], ["S", "4c", 0.3755, 0.25, 0.5306], ["S", "4c", 0.4715, 0.25, 0.2859]]}}, "values": {"formation_energy_eV_per_atom": -1.764, "energy_above_hull_meV_per_atom": 0, "cohesive_energy_eV_per_atom": 5.01, "band_gap_eV": 1.91, "gap_is_direct": false, "least_direct_gap_eV": 2.04, "density_g_per_cm3": 4.65, "volume_Å3_per_atom": 21.69, "magnetic_order": "none", "formation_energy_with_spin_orbit_eV_per_atom": -1.724, "band_gap_with_spin_orbit_eV": 1.74, "least_direct_gap_with_spin_orbit_eV": 2.01, "dimensions_of_bonding": 3, "is_polar": false, "nearest_neighbours_Å": {"Sc–S": 2.55, "Pb–S": 3.05}, "neighbours": {"Pb": "8 S (5 at 3.05, 2 at 3.06 and 1 at 3.31 Å)", "Sc1 and Sc2": "6 S at 2.55 to 2.66 Å [ScS₆ octahedron, angles 84 to 99°]", "S1, S3 and S4": "3 Sc at 2.55 to 2.60 Å and 2 Pb at 3.05 to 3.31 Å", "S2": "3 Sc (2 at 2.62 and 1 at 2.66 Å) and 2 Pb at 3.05 Å"}, "shortest_distances_of_other_pairs_Å": {"Pb–Sc": 3.7, "Pb–Pb": 3.77, "Sc–Sc": 3.77}, "lowest_mixture_of_other_formulas": [{"formula": "Sc2S3", "space_group": "Fddd", "share_of_atoms": 0.714, "formation_energy_eV_per_atom": -2.197, "structure_is_from": "the Materials Project"}, {"formula": "PbS", "space_group": "Fm-3m", "share_of_atoms": 0.286, "formation_energy_eV_per_atom": -0.666, "structure_is_from": "the Materials Project"}], "energy_above_that_mixture_meV_per_atom": -5}, "measured": ["Measured at an unlisted temperature: a = 11.659 Å, b = 3.753 Å and c = 13.693 Å (IJdo, Acta Crystallographica B 38, 1549, 1982; COD 2106990). The relaxed volume is 1.4% larger. In the measured cell, the relaxed fractional coordinates put every atom within 0.07 Å of its measured place.", "Measured on Sc2PbS4 (orthorhombic): density 4.711 g/cm³ (X-ray density).", "Measured: volume 21.40 Å³/atom (diffraction)."], "notes_on_the_results": {"notes": ["Through its 8 S, Pb shares faces with 2 Pb and 2 Sc, edges with 5 Sc, and corners with 2 Pb and 8 Sc. Through its 6 S, Sc1 shares faces with 2 Pb, edges with 4 Sc, and corners with 6 Pb and 4 Sc (Sc–S–Sc 123 to 133°). Through its 6 S, Sc2 shares edges with 5 Pb and 4 Sc, and corners with 2 Pb and 4 Sc (Sc–S–Sc 123 to 133°).", "The relaxed crystal is itself among the listed phases, one from the Materials Project, and the Materials Project or the COD lists a sample in its space group.", "No moments survive from a start with parallel spins.", "The band gap is indirect, from Γ to the zone-boundary point k = (0, 0.5, 0). The least direct gap lies at Γ. Here k is in the reciprocal axes of the conventional cell."]}, "run_times": {"relaxation_and_ground_state": ["r²SCAN single point, 2 runs (28 atoms): 19 s (12 k-points) and 40 s (20 k-points, spin-polarised) on 4 vCPUs.", "r²SCAN relaxation, 2 runs (28 atoms): 43 s (20 k-points, 7 steps) and 50 s (64 k-points, 2 steps) on 4 vCPUs.", "r²SCAN single point with band energies, 2 runs (28 atoms, 20 k-points): 13 s (bands at 10 k-points) and 24 s (bands at 64 k-points) on 16 vCPUs (AMD EPYC).", "r²SCAN+SOC single point with band energies, 2 runs (28 atoms, 12 k-points): 27 s (bands at 11 k-points) and 48 s (with a search for the band edges over many further k-points) on 16 vCPUs (AMD EPYC).", "Together these used 40 vCPU-minutes."]}}